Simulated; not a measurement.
{"formula": "NbNiB", "space_group": "C2/m", "property": "optical response and colour of a metal", "method": {"name": "r²SCAN", "program": "dft", "known_error": "In our tests on 21 metals, its reflectance near 633 nm missed the measured one by 4 percentage points in the median, but by 19 to 28 in copper, TiN and AuAl₂, and in an earlier test by 38 in VN."}, "notes": ["The spectrum is that of independent particles, without local fields or spin–orbit coupling. The free electrons' damping isn't calculated, but taken as 0.1 eV. The transitions between bands are smeared by 0.1 eV, and their lifetimes, which would smooth peaks and dips, are left out.", "A reflectance is a flat surface's at normal incidence, and the colour is that of its mirror reflection in daylight. They and ε are means over polarisations. The film is free-standing and has that mean ε, and the sunlight is AM1.5G. The sphere is far smaller than the wavelength, and a value for a range is a mean over photon energy.", "The lowest plasmon is taken as the first energy at which ε₁ rises through zero with an ε₂ under 2, or under 5 if that zero is sharp. The strongest peak of energy loss can lie far higher. Over 8 eV ε₁ often grazes zero, so the plasmon can be many eV wide, and another zero could have counted. Its energy hasn't been tested against measurement."], "caution": "The crystal's structure or ground state is in some doubt; see the notes after the results.", "values": {"unscreened_plasma_energy_of_free_electrons_eV": 3.97, "least_unscreened_plasma_energy_over_polarisations_eV": 3.38, "polarisation_of_plasmon_and_onset": "in the direction in which the crystal conducts best", "lowest_plasmon_eV": 21.12, "interband_onset_eV": null, "reflectance_percent": {"450 nm": 51, "550 nm": 50, "633 nm": 51, "650 nm": 52}, "permittivity_at_633_nm": {"ε1": 3.8, "ε2": 21}, "interband_ε2": {"0.5 eV": 56, "0.75 eV": 47, "1 eV": 46, "1.25 eV": 33, "1.5 eV": 25, "2 eV": 20, "3 eV": 19, "5 eV": 12}, "colour_CIELAB": {"L*": 76, "a*": 1, "b*": -1, "C*": 2}, "sunlight_absorbed_by_an_opaque_piece_percent": 43, "daylight_through_a_10_nm_film_percent": 22, "width_of_hyperbolic_range_eV": 0.0, "absorption_of_a_small_sphere_in_water_um2_per_um3": {"400 to 700 nm": 12, "700 to 1350 nm": 4.8}, "mean_interband_ε2_from_800_to_2500_nm": 41}, "structure": {"cell": {"a": 8.519, "b": 3.299, "c": 5.877, "beta": 127.02}, "sites": [["Nb", "4i", 0.0712, 0, 0.3208], ["Ni", "4i", 0.3137, 0, 0.9124], ["B", "4i", 0.3718, 0, 0.3422]], "relaxed_in": "r²SCAN", "starting_structure": "a calculated one from the Alexandria database"}, "ground_state": {"method": "r²SCAN", "program": "dft", "energy_above_hull_meV_per_atom": 26, "magnetic_order": "none"}, "notes_on_the_results": {"notes": ["The free electrons' plasma energy is 3.97 eV (4.3 at 57° from c, 4.2 along b and 3.4 at 20° from a). The plasmon is given for light polarised in the direction in which the crystal conducts best. That polarisation's ε₁ first rises through zero at 1.26 eV, but with an ε₂ of 26 that is too damped to count as a plasmon. The lowest zero that is sharp, or has little loss, is the plasmon at 21.12 eV.", "For light polarised in the direction in which the crystal conducts best, the ε₂ of the transitions between bands is already over 1 at 0.3 eV, the lowest energy that is looked at, so no onset is given. A clear window, in which it stays under 1 just above the plasmon, is looked for only where the plasmon lies under 5 eV.", "At 633 nm, depending on the polarisation, the reflectance runs from 49 to 53%, a contrast of 4 points.", "The absorption of a small sphere of it in water has no strong, clear peak between 0.5 and 5 eV, but rises to 42 μm² per μm³ by 5 eV. The sphere's plasmon needs ε₁ near −3.5 and a small ε₂.", "From 2.99 eV to 4.38 eV, ε₁ is negative for one polarisation and positive for another, and that is the widest of several such stretches. But to count as hyperbolic it has to be larger in size than ε₂ in both, and no such range is 0.05 eV wide. Within that stretch it comes nearest at 3.44 eV, where ε is −2.0 + 16i nearly perpendicular to the bc plane and 1.6 + 16i at 9° from c.", "The remaining notes are on the crystal's structure and ground state.", "The crystal lies 26 meV per atom above another structure of this formula, one from our own calculations in space group Pnma."]}, "run_times": {"this_property": ["r²SCAN single point with independent-particle optics (6 atoms, 1,080 k-points, 540-point k-mesh for the optics, 78 bands, k·p interpolation between the k-points): 85 s on 4 vCPUs (Intel Xeon)."]}}